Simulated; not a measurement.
{"formula": "Rh2IrSe6", "space_group": "C2/m", "property": "optical response and colour of a metal", "method": {"name": "r²SCAN", "program": "dft", "known_error": "In our tests on 21 metals, its reflectance near 633 nm missed the measured one by 4 percentage points in the median, but by 19 to 28 in copper, TiN and AuAl₂, and in an earlier test by 38 in VN."}, "notes": ["The spectrum is that of independent particles, without local fields or spin–orbit coupling. The free electrons' damping isn't calculated, but taken as 0.1 eV. The transitions between bands are smeared by 0.1 eV, and their lifetimes, which would smooth peaks and dips, are left out.", "A reflectance is a flat surface's at normal incidence, and the colour is that of its mirror reflection in daylight. They and ε are means over polarisations. The film is free-standing and has that mean ε, and the sunlight is AM1.5G. The sphere is far smaller than the wavelength, and a value for a range is a mean over photon energy.", "The lowest plasmon is taken as the first energy at which ε₁ rises through zero with an ε₂ under 2, or under 5 if that zero is sharp. The strongest peak of energy loss can lie far higher. Over 8 eV ε₁ often grazes zero, so the plasmon can be many eV wide, and another zero could have counted. Its energy hasn't been tested against measurement."], "values": {"unscreened_plasma_energy_of_free_electrons_eV": 1.94, "least_unscreened_plasma_energy_over_polarisations_eV": 1.16, "polarisation_of_plasmon_and_onset": "in the direction in which the crystal conducts best", "lowest_plasmon_eV": 21.57, "interband_onset_eV": null, "reflectance_percent": {"450 nm": 51, "550 nm": 53, "633 nm": 49, "650 nm": 48}, "permittivity_at_633_nm": {"ε1": 19, "ε2": 19}, "interband_ε2": {"0.5 eV": 12, "0.75 eV": 22, "1 eV": 14, "1.25 eV": 16, "1.5 eV": 15, "2 eV": 20, "3 eV": 20, "5 eV": 7.0}, "colour_CIELAB": {"L*": 77, "a*": -2, "b*": 0, "C*": 2}, "sunlight_absorbed_by_an_opaque_piece_percent": 52, "daylight_through_a_10_nm_film_percent": 18, "width_of_hyperbolic_range_eV": 0.09, "absorption_of_a_small_sphere_in_water_um2_per_um3": {"400 to 700 nm": 8.8, "700 to 1350 nm": 3.1}, "mean_interband_ε2_from_800_to_2500_nm": 17}, "structure": {"cell": {"a": 18.651, "b": 3.736, "c": 4.992, "beta": 90.01}, "sites": [["Rh", "4i", 0.3405, 0, 0.4885], ["Ir", "2a", 0, 0, 0], ["Se", "4i", 0.1225, 0, 0.801], ["Se", "4i", 0.2184, 0, 0.2616], ["Se", "4i", 0.4577, 0, 0.7103]], "relaxed_in": "r²SCAN", "starting_structure": "a calculated one from the Open Quantum Materials Database"}, "ground_state": {"method": "r²SCAN", "program": "dft", "energy_above_hull_meV_per_atom": 13, "magnetic_order": "none"}, "notes_on_the_results": {"notes": ["The free electrons' plasma energy is 1.94 eV (2.4 along b, 2.1 at 37° from c and 1.2 at 37° from a). The plasmon is given for light polarised in the direction in which the crystal conducts best. That polarisation's ε₁ first rises through zero at 0.49 eV, but with an ε₂ of 7.7 that is too damped to count as a plasmon. The lowest zero that is sharp, or has little loss, is the plasmon at 21.57 eV.", "Up to 8 eV, the mean ε₂ of the transitions between bands has local peaks of 22 at 0.8 eV and 25 at 2.3 eV. For light polarised in the direction in which the crystal conducts best, the ε₂ of the transitions between bands is already over 1 at 0.3 eV, the lowest energy that is looked at, so no onset is given. A clear window, in which it stays under 1 just above the plasmon, is looked for only where the plasmon lies under 5 eV.", "At 633 nm, by axis, ε is 17 + 28i at 37° from c, 18 + 13i along b and 21 + 17i at 37° from a. Depending on the polarisation, the reflectance runs from 44 to 54%, a contrast of 10 points.", "The absorption of a small sphere of it in water has no strong, clear peak between 0.5 and 5 eV, but rises to 78 μm² per μm³ by 5 eV. The sphere's plasmon needs ε₁ near −3.5 and a small ε₂.", "From 0.3 eV, the lowest energy that is looked at, to 0.39 eV the crystal is hyperbolic: ε₁ is negative for one polarisation and positive for another, and in both larger in size than ε₂. The loss matters least at 0.30 eV, where ε is −33 + 20i along b and 28 + 11i at 6° from a. Its upper end is set by the negative ε₁, and just beyond it ε is −10 + 11i along b."]}, "run_times": {"this_property": ["r²SCAN single point with independent-particle optics (9 atoms, 405 k-points, 140 bands, k·p interpolation between the k-points): 43 s on 16 vCPUs (AMD EPYC)."]}}